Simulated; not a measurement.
{"formula": "Cd4Te3Se", "space_group": "Pmm2", "property": "point defect", "of": {"defect": "N on Se's site"}, "method": {"name": "r²SCAN+rVV10 supercell at one k-point, searched from several starting structures in PBEsol, corrected for its size, and set against HSE06's band edges", "program": "VASP 6.6.1, with our DFT code for the band edges and the permittivity, and pydefect 0.10.1 for the correction", "known_error": "Twenty-four acceptors' levels were 0.26 eV from measured ones on average, and mostly too deep; formation energies were 0.5 eV off for Schottky and Frenkel pairs, nearly all in halides, and a like calculation of neutral oxygen vacancies was 0.8 eV off."}, "notes": ["Charges from +3 to −1 were calculated, in a supercell of 48 atoms whose images lie 11.1 Å apart. There, at one mean-value k-point, away from Γ, VASP relaxed 15 defect structures with PBEsol, and then, with r²SCAN+rVV10, the best at each charge that the defect held. A relaxation stops, often at its first step in the second functional, once it is predicted to gain under 4 meV more in the first or 8 meV in the second, and that gain is counted. One that runs out of steps may have up to 50 meV left. The size correction (after Kumagai and Oba) uses a static permittivity of 10.4 to 10.5 by axis.", "N₂ is taken as no richer than at 1000 K and 1 bar, and all else is at 0 K.", "Only the nearest neighbours are listed, so longer bonds may be left out.", "The remaining notes are on the crystal's structure and ground state.", "Without spin–orbit coupling, a narrow gap in r²SCAN+rVV10 of a compound of Sb, Te, Hg or Tl can be too wide as well as too narrow.", "With spin–orbit coupling a gap in r²SCAN+rVV10 is usually too narrow, so it needn't be nearer the real one than the gap without."], "caution": "Some of these results are doubtful; see the notes after them.", "values": {"host_band_gap_eV": 1.39, "stable_charges": [0, -1], "transition_levels": [{"charges": "0/-1", "above_valence_band_eV": 0.04, "below_conduction_band_eV": 1.35, "kind": "shallow acceptor"}], "formation_energy_with_fermi_level_at_valence_band_top_eV": {"0": 3.44, "-1": 3.48}, "formation_energy_with_fermi_level_in_mid_gap_eV": 2.79, "growth_for_these_energies": {"favours_the_defect": "most", "chemical_potentials_from_elements_at_0_K_eV": {"N": -1.03, "Se": -1.45}, "in_equilibrium_with": ["the phases into which the crystal would decompose, in its place", "elemental Cd", "N₂ gas at 1000 K and 1 bar", "solid CdSe from the Materials Project"]}}, "structure": {"cell": {"a": 4.538, "b": 9.084, "c": 6.394}, "sites": [["Cd", "1a", 0, 0, 0], ["Cd", "1b", 0, 0.5, 0.0353], ["Cd", "2h", 0.5, 0.2618, 0.5], ["Te", "1c", 0.5, 0, 0.2603], ["Te", "2g", 0, 0.2581, 0.7595], ["Se", "1d", 0.5, 0.5, 0.2581]], "relaxed_in": "r²SCAN+rVV10", "starting_structure": "a calculated one from the Materials Project"}, "ground_state": {"method": "r²SCAN+rVV10", "program": "our DFT code", "energy_above_hull_meV_per_atom": 8, "magnetic_order": "none"}, "notes_on_the_results": {"notes": ["Aligned by the mean electrostatic potential, HSE06's valence-band top lies 0.22 eV below r²SCAN+rVV10's, and its conduction-band bottom 0.20 eV above r²SCAN+rVV10's, whose gap is 0.97 eV with the supercell's settings. These values leave out spin–orbit coupling, which narrows the ground state's gap by 0.21 eV. Unless it is said below, a deep level stays put while those edges move, so its depth changes by that edge's shift.", "The level (0/−1) is shallow: no deeper state of its hole was found by a search that began in PBEsol, and a hydrogen-like model with a calculated band mass of 0.33 free-electron masses binds it by roughly 0.041 eV.", "At a charge of −1, it has 4 Cd at 2.19 Å, where Se had 4 Cd at 2.67 Å.", "These energies put the crystal 8 meV per atom above its competing phases of other formulas, which is within the functional's error, so it is taken as level with them, which narrows the chemical potentials' range or fixes them.", "With the Fermi level at the valence-band top, the formation energy is 5.36 eV at a charge of +3, 4.46 eV at +2 and 4.25 eV at +1. By these runs those charges are never stable, and in a larger cell the defect may not keep them."]}, "run_times": {"this_property": ["Our DFT code, r²SCAN single point, 2 runs (8 atoms): 12 s (36 k-points) and 19 s (140 k-points) on 4 vCPUs.", "Our DFT code, r²SCAN single point with band energies, 3 runs (8 atoms): from 8 s (36 k-points, bands at 4 k-points) to 22 s (36 k-points, bands at 78 k-points) on 4 vCPUs, summing to 50 s.", "Our DFT code, HSE06 single point with band energies (8 atoms, 72 k-points, bands at 1 k-point): 98 s on 16 vCPUs (AMD EPYC).", "Our DFT code, r²SCAN DFPT Γ-point phonons, permittivity and Born charges with their ground state (8 atoms, 96 k-points, 350-point k-mesh for the density and further k-points of its own for the field's response): 18 min on 4 vCPUs (Intel Xeon 6975P-C).", "pydefect, finite-size charge corrections, 24 runs: 2 to 3 s each on 4 vCPUs, summing to 54 s.", "Its runs, timed or not, include those on the perfect crystal, and any on an element, but not those behind its hull of competing phases."]}}